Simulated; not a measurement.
{"material": "amorphous ZrSiO₄", "defect": "interstitial O", "method": "These results are calculated by density functional theory, in the hybrid HSE06 unless a key names another functional. The film is modelled by 6 periodic cells, with no surface, which were chosen from 8 for a low energy, a wide gap and few dangling bonds. First the learned potential PET-MAD-S 1.6 quenched them from the melt at about 70 K/ps, with springs to keep hot anions from pairing. r²SCAN then aged each by keeping whichever of over 100 local disturbances lowered it, and r²SCAN+rVV10 relaxed it to zero stress. Plain r²SCAN then relaxed its atoms once more. Each site is a random hollow of a cell. The film only relaxes about the defect, and isn't melted or annealed with it. The search can move the defect by a bond or more, and to another place at each charge. Our plane-wave PAW DFT code relaxed each charge at fixed volume and spin, first in r²SCAN (500 eV) from distorted starts and from the neighbouring charges' structures, and then in HSE06 (450 eV) from the best of those, at Γ. Spin–orbit coupling and zero-point motion are left out. Charged cells have Kumagai and Oba's correction, and vertical levels that of Gake et al., both in our own code, with the film's dielectric constants from perturbation theory in r²SCAN, at Γ in one to three of its cells.", "known_error": "In our tests, mostly on vacancies, H and main-group guests in oxides and nitrides, a site's thermodynamic level in HSE06 moved by 0.05 eV in VASP at the same structures (root mean square), by 0.2 in a cell four times as large, and by 0.2 with 60% more starts, which moved a mean of six sites by 0.1. Most hardly moved, and a few by 1 eV or more. Those starts moved HSE06's vertical levels by 0.4 eV, and formation energies in both HSE06 and r²SCAN by 0.2, apart from two sites in Si₃N₄. Where we compared them, HSE06's gaps of such cells lay from about 1.5 eV under measured ones (SiO₂ and AlN) to about 1 over (Nb₂O₅), so whether a level near an edge is in a real film's gap isn't settled.", "check_against_measurements": "In HSE06, eleven vertical levels in amorphous oxides were 0.9 eV from measured absorption, photoemission and detrapping energies (root mean square), which misses our bar of 0.6, though an absorption also has the attraction that these leave out. The error in a change was 1.2 eV, against 2.1 for predicting none. HSE06's thermodynamic levels in two silicate glasses failed against redox potentials in melts: under 80% of pairs were in order, and changes were worse than predicting none. A melt compensates each charge and these cells don't, and the errors follow the defect's charge, by about 1 eV for each unit.", "definitions": "A level is the Fermi level at which two relaxed charges are equal in energy, whatever barrier lies between them. A vertical level keeps the atoms of its first charge, and has no attraction between electron and hole. Each method's edges are its own highest filled and lowest empty levels of the same cell with nothing added. They can be tail states, and they and the film's own traps can lie on the miscoordinated atoms that a fast quench leaves. U is the level at which a charge gains an electron less that at which it loses one. It is given only at sites where every carrier is on or beside the defect, so its mean needn't be the difference of the mean levels. A carrier counts as spread if under about half of it lies in a sphere of 15 atoms' volume. So small a cell can't hold a shallow, hydrogen-like state. A state with no unpaired electron is spin-restricted. Each method has its own state of each charge, which is the lowest that it found, except that one with a spread carrier has to be 0.7 eV lower to count, and one with a carrier trapped elsewhere 0.5 eV. Charges that weren't tried can be lower, as the film itself can trap further carriers. A bond is any contact within 0.45 Å of the covalent radii's sum that no third atom bridges at over 80°. Formation energies have the Fermi level at the method's own valence edge, and exchange atoms with O₂ molecules. They leave out what the glass itself gained, where undoing the defect shows a gain. An atom's spin or share is that in its Voronoi cell.", "charges_tried": ["+1", "0", "−1", "−2"], "site": "3 of 6", "place_angstrom": [10.59, 4.25, 0.45], "the_host_cells_atoms_by_number_of_bonds_in_r2scan": {"O": {"2": 35, "3": 36, "4": 1}, "Si": {"4": 18}, "Zr": {"5": 2, "6": 12, "7": 4}}, "structure_before_relaxing_made_from_the_r2scan_host": {"lattice_angstrom": [[10.848, -0.002, -0.094], [0.002, 11.508, -0.171], [-0.094, -0.176, 11.243]], "positions_angstrom": {"O1": [0.78, 3.13, 5.16], "O2": [8.02, 4.83, 6.69], "O3": [3.99, 6.51, 6.01], "O4": [7.89, 0.67, 5.81], "O5": [2.69, 11.34, 8.39], "O6": [3.62, 6.67, 0.74], "O7": [9.21, 7.22, 9.17], "O8": [5.0, 9.96, 8.96], "O9": [8.06, 8.43, 2.76], "O10": [6.27, 6.5, 0.48], "O11": [8.39, 2.78, 8.98], "O12": [2.01, 3.77, 9.98], "O13": [9.93, 1.72, 6.6], "O14": [1.41, 6.09, 8.55], "O15": [4.26, 0.64, 5.85], "O16": [6.31, 8.15, 7.55], "O17": [3.59, 4.4, 3.79], "O18": [5.92, 10.49, 6.37], "O19": [2.33, 8.51, 7.72], "O20": [8.98, 3.4, 0.19], "O21": [10.34, 4.21, 2.33], "O22": [10.35, 4.62, 9.74], "O23": [9.97, 0.84, 4.06], "O24": [1.38, 7.99, 1.55], "O25": [10.65, 4.18, 7.25], "O26": [-0.04, 9.41, 8.21], "O27": [10.43, 7.43, 3.07], "O28": [1.72, 0.41, 10.93], "O29": [10.73, 1.99, 9.95], "O30": [5.35, 2.07, 4.16], "O31": [4.7, 7.31, 9.29], "O32": [9.02, 5.8, 1.0], "O33": [6.46, 0.85, 8.43], "O34": [1.26, 10.71, 3.89], "O35": [2.81, 1.86, 3.83], "O36": [6.04, 3.16, 10.44], "O37": [8.55, 5.71, 4.28], "O38": [10.49, 9.04, 5.04], "O39": [7.59, 8.79, 5.36], "O40": [4.85, 2.76, 1.59], "O41": [5.09, 6.25, 2.82], "O42": [9.86, 6.91, 6.44], "O43": [4.05, 2.05, 8.38], "O44": [5.1, 8.67, 1.5], "O45": [7.59, 5.12, 9.41], "O46": [1.25, 6.22, -0.11], "O47": [9.02, -0.09, 9.77], "O48": [3.81, 4.74, 8.21], "O49": [2.45, 8.43, 10.49], "O50": [1.62, 5.68, 3.09], "O51": [8.16, 10.02, 7.68], "O52": [7.44, 3.96, 2.23], "O53": [3.29, 8.52, 3.32], "O54": [0.8, 0.64, 2.0], "O55": [7.84, 10.41, 0.95], "O56": [4.06, 1.56, -0.35], "O57": [8.59, 3.05, 4.76], "O58": [6.32, 4.44, 4.81], "O59": [9.15, 1.08, 1.29], "O60": [1.45, 2.14, 7.64], "O61": [3.57, 10.86, 1.86], "O62": [10.12, 10.1, 2.32], "O63": [6.59, 1.1, 0.5], "O64": [7.26, 12.07, 2.9], "O65": [7.05, 8.5, 10.0], "O66": [6.07, 3.52, 7.81], "O67": [5.33, 10.14, 3.67], "O68": [1.95, 2.95, 1.56], "O69": [1.73, 7.52, 5.07], "O70": [9.23, 8.39, 0.35], "O71": [3.9, 3.2, 6.08], "O72": [0.03, 9.95, 10.64], "Si73": [4.3, 9.6, 2.57], "Si74": [7.0, 9.33, 6.71], "Si75": [9.64, 3.15, 10.04], "Si76": [2.3, 7.48, 0.33], "Si77": [6.91, 3.65, 9.17], "Si78": [5.07, 7.05, 1.38], "Si79": [0.38, 2.84, 6.69], "Si80": [5.72, 8.52, 9.04], "Si81": [8.79, 9.31, 1.65], "Si82": [0.07, 11.42, 3.08], "Si83": [4.45, 3.42, 7.59], "Si84": [8.87, 4.24, 1.58], "Si85": [7.67, 0.48, 1.53], "Si86": [1.13, 5.06, 9.76], "Si87": [9.09, 1.59, 5.17], "Si88": [3.94, 2.0, 4.99], "Si89": [7.89, 4.5, 5.12], "Si90": [5.47, 2.21, 0.18], "Zr91": [10.52, 0.35, 11.28], "Zr92": [8.9, 7.65, 4.44], "Zr93": [1.15, 8.77, 3.56], "Zr94": [3.38, 6.45, 4.18], "Zr95": [7.85, 6.7, 10.78], "Zr96": [2.25, 1.83, 9.44], "Zr97": [9.21, 9.27, 9.5], "Zr98": [0.13, 6.18, 1.83], "Zr99": [3.42, 6.66, 7.9], "Zr100": [1.64, 3.61, 3.38], "Zr101": [9.36, 5.58, 7.84], "Zr102": [8.28, 0.62, 8.04], "Zr103": [1.72, 9.8, 9.26], "Zr104": [4.66, 0.03, 7.9], "Zr105": [5.54, 4.06, 3.07], "Zr106": [2.9, 1.21, 1.49], "Zr107": [0.54, 8.17, 6.65], "Zr108": [6.13, 11.68, 4.51], "O109": [10.59, 4.25, 0.45]}}, "gap_in_hse06_ev": 5.61, "gap_in_r2scan_ev": 4.39, "levels": [{"charges": "+1/0", "above_valence_edge_in_hse06_ev": 1.3, "below_conduction_edge_in_hse06_ev": 4.3, "above_valence_edge_in_r2scan_ev": 0.55}, {"charges": "0/−1", "above_valence_edge_in_hse06_ev": 2.82, "below_conduction_edge_in_hse06_ev": 2.79, "above_valence_edge_in_r2scan_ev": 1.83}, {"charges": "−1/−2", "above_valence_edge_in_hse06_ev": 1.8, "below_conduction_edge_in_hse06_ev": 3.81, "above_valence_edge_in_r2scan_ev": 1.04}, {"charges": "0/−2", "above_valence_edge_in_hse06_ev": 2.31, "below_conduction_edge_in_hse06_ev": 3.3, "above_valence_edge_in_r2scan_ev": 1.43}], "vertical_levels": [{"from_charge": "+1", "to_charge": "0", "above_valence_edge_in_hse06_ev": 3.32, "below_conduction_edge_in_hse06_ev": 2.29}, {"from_charge": "0", "to_charge": "+1", "above_valence_edge_in_hse06_ev": -0.16, "below_conduction_edge_in_hse06_ev": 5.77, "notes_on_hse06": ["Here it lies within the valence band."]}, {"from_charge": "−1", "to_charge": "−2", "above_valence_edge_in_hse06_ev": 3.7, "below_conduction_edge_in_hse06_ev": 1.91}], "u_by_charge_in_hse06_ev": {"0": 1.52, "−1": -1.02}, "states_in_hse06": [{"charge": "+1", "unpaired_electrons": 1, "carriers": "on or beside the defect", "lowest_of_the_charges_tried_at_fermi_levels": "below 1.30 eV", "formation_energy_in_hse06_ev": -0.23, "formation_energy_in_r2scan_ev": 0.34, "correction_included_in_hse06_ev": 0.26, "bonds_of_the_added_O": "O at 1.30 Å", "O_atoms_that_moved_over_1.2_angstrom_and_may_have_moved_the_defect": 1, "new_bonds_between_anions": ["O68–O109 at 1.30 Å"], "atoms_with_most_spin": [{"atom": "O109", "spin": 0.61}, {"atom": "O68", "spin": 0.31, "from_the_added_atom_angstrom": 1.3, "bonds": "O at 1.30, Zr at 2.17, Zr at 2.20 Å"}], "unpaired_electrons_tried_in_either_method": [1, 3], "starts": {"HSE06": 2, "r²SCAN": 24}, "largest_force_ev_per_angstrom": 0.047, "relaxed_positions_of_atoms_that_moved_over_0.15_angstrom": {"O1": [0.67, 3.43, 5.36], "O25": [10.62, 4.05, 7.56], "O28": [1.66, 0.19, 10.77], "O30": [5.2, 2.13, 4.1], "O34": [1.24, 10.71, 3.73], "O35": [2.59, 1.99, 4.14], "O40": [4.96, 3.21, 1.46], "O55": [7.59, 10.39, 1.12], "O56": [3.98, 1.62, -0.22], "O59": [9.04, 0.96, 1.21], "O61": [3.48, 10.66, 1.68], "O63": [6.41, 1.13, 0.66], "O64": [7.28, 12.22, 2.99], "O67": [5.24, 10.34, 3.57], "O68": [2.29, 2.87, 1.77], "Zr91": [10.36, 0.31, 11.16], "Zr100": [1.59, 3.72, 3.68], "Zr106": [2.72, 0.81, 1.23], "O109": [12.38, 2.9, 0.62]}}, {"charge": "0", "unpaired_electrons": 0, "carriers": "on or beside the defect", "lowest_of_the_charges_tried_at_fermi_levels": "above 1.30 eV and below 2.31 eV", "formation_energy_in_hse06_ev": 1.08, "formation_energy_in_r2scan_ev": 0.89, "bonds_of_the_added_O": "O at 1.44, Zr at 2.07, Zr at 2.48 Å", "O_atoms_that_moved_over_1.2_angstrom_and_may_have_moved_the_defect": 1, "new_bonds_between_anions": ["O68–O109 at 1.44 Å"], "other_minima": [{"uncorrected_energy_over_this_in_hse06_ev": 0.22, "unpaired_electrons": 0}, {"uncorrected_energy_over_this_in_hse06_ev": 0.28, "unpaired_electrons": 0}], "unpaired_electrons_tried_in_either_method": [0, 2], "starts": {"HSE06": 4, "r²SCAN": 23}, "largest_force_ev_per_angstrom": 0.036, "relaxed_positions_of_atoms_that_moved_over_0.15_angstrom": {"O16": [6.41, 8.16, 7.44], "O21": [9.98, 4.42, 2.59], "O28": [1.73, 0.6, 11.04], "O31": [4.76, 7.26, 9.15], "O37": [8.36, 5.79, 4.34], "O39": [7.68, 8.92, 5.27], "O50": [1.61, 5.66, 3.28], "O52": [7.24, 4.16, 2.14], "O54": [0.84, 0.83, 2.05], "O62": [10.15, 10.19, 2.19], "O68": [2.36, 3.24, 1.5], "O70": [9.2, 8.56, 0.22], "O72": [0.12, 10.02, 10.52], "Si84": [8.71, 4.43, 1.6], "Zr98": [0.2, 5.98, 1.87], "O109": [11.83, 3.66, 1.45]}}, {"charge": "−1", "unpaired_electrons": 1, "carriers": "on or beside the defect", "formation_energy_in_hse06_ev": 3.9, "formation_energy_in_r2scan_ev": 2.72, "correction_included_in_hse06_ev": 0.03, "bonds_of_the_added_O": "Si at 1.64, Zr at 2.11 Å", "atoms_with_most_spin": [{"atom": "O21", "spin": 0.59, "from_the_added_atom_angstrom": 2.1, "bonds": "Si at 1.69, Zr at 2.38, Zr at 2.61 Å"}, {"atom": "O109", "spin": 0.38}], "unpaired_electrons_tried_in_either_method": [1], "starts": {"HSE06": 1, "r²SCAN": 26}, "largest_force_ev_per_angstrom": 0.039, "relaxed_positions_of_atoms_that_moved_over_0.15_angstrom": {"O1": [0.65, 3.36, 5.18], "O2": [8.07, 4.67, 6.66], "O3": [4.16, 6.53, 5.96], "O6": [3.66, 6.81, 0.68], "O9": [8.05, 8.24, 2.76], "O11": [8.31, 2.67, 8.79], "O12": [1.99, 3.87, 9.87], "O14": [1.46, 6.21, 8.35], "O15": [4.34, 0.73, 5.98], "O21": [10.17, 4.21, 2.53], "O22": [10.44, 4.79, 9.77], "O28": [1.63, 0.27, 10.73], "O29": [10.87, 2.11, 10.2], "O30": [5.17, 2.07, 4.13], "O34": [1.19, 10.6, 3.8], "O35": [2.56, 1.88, 4.33], "O38": [10.57, 8.86, 5.11], "O40": [4.97, 3.05, 1.46], "O44": [5.2, 8.62, 1.66], "O46": [1.38, 6.46, -0.31], "O49": [2.51, 8.72, 10.57], "O52": [7.37, 4.11, 2.25], "O54": [0.68, 0.42, 1.85], "O55": [7.57, 10.33, 1.16], "O59": [9.01, 0.94, 1.19], "O61": [3.51, 10.68, 1.87], "O62": [9.93, 10.02, 2.38], "O63": [6.4, 1.02, 0.58], "O68": [2.22, 2.55, 1.84], "O69": [1.78, 7.35, 5.15], "O71": [3.95, 3.31, 6.19], "Si75": [10.35, 3.5, 10.8], "Si76": [2.37, 7.66, 0.28], "Si81": [8.64, 9.24, 1.69], "Si82": [-0.02, 11.3, 3.01], "Si84": [8.77, 4.37, 1.6], "Si85": [7.53, 0.43, 1.58], "Si86": [1.22, 5.23, 9.62], "Si88": [3.88, 2.08, 5.16], "Zr91": [10.36, 0.33, 11.15], "Zr93": [1.14, 8.64, 3.65], "Zr98": [0.3, 6.18, 1.72], "Zr99": [3.53, 6.75, 7.8], "Zr101": [9.28, 5.44, 7.91], "Zr102": [8.23, 0.8, 8.02], "Zr106": [2.73, 0.82, 1.25], "Zr107": [0.57, 7.94, 6.75], "O109": [11.35, 4.25, 0.8]}}, {"charge": "−2", "unpaired_electrons": 0, "lowest_of_the_charges_tried_at_fermi_levels": "above 2.31 eV", "formation_energy_in_hse06_ev": 5.7, "formation_energy_in_r2scan_ev": 3.76, "correction_included_in_hse06_ev": 0.44, "bonds_of_the_added_O": "Si at 1.59, Zr at 1.99 Å", "other_minima": [{"uncorrected_energy_over_this_in_hse06_ev": 0.06, "unpaired_electrons": 0}], "unpaired_electrons_tried_in_either_method": [0], "starts": {"HSE06": 2, "r²SCAN": 12}, "largest_force_ev_per_angstrom": 0.043, "relaxed_positions_of_atoms_that_moved_over_0.15_angstrom": {"O3": [4.24, 6.61, 5.82], "O11": [8.28, 2.66, 8.8], "O12": [2.12, 3.93, 9.6], "O14": [1.5, 6.06, 7.82], "O19": [2.42, 8.55, 7.84], "O20": [9.26, 3.59, 0.17], "O21": [10.2, 4.18, 2.58], "O22": [10.59, 4.85, 9.48], "O24": [1.32, 7.7, 1.4], "O25": [10.49, 4.14, 7.08], "O26": [0.01, 9.26, 8.3], "O29": [11.07, 2.26, 10.25], "O38": [10.61, 8.94, 5.19], "O46": [1.77, 6.75, -1.04], "O47": [9.15, 0.03, 9.67], "O48": [3.91, 4.91, 8.07], "O49": [2.61, 8.88, 10.82], "O50": [1.59, 5.62, 3.33], "O60": [1.31, 2.09, 7.68], "O68": [1.99, 2.82, 1.66], "O69": [1.87, 7.54, 5.17], "Si75": [10.61, 3.74, 10.73], "Si76": [2.39, 7.6, 0.18], "Si86": [1.37, 5.29, 9.27], "Zr91": [10.47, 0.49, 11.21], "Zr98": [0.16, 6.06, 1.97], "Zr99": [3.6, 6.81, 7.68], "Zr102": [8.24, 0.8, 8.06], "Zr107": [0.64, 7.97, 6.8], "O109": [11.62, 4.81, 0.45]}}]}